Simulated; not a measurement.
{"formula": "BiTiO3Cl", "space_group": "C2/m", "property": "spin–orbit splittings at the band edges", "method": {"name": "r²SCAN with spin–orbit coupling", "program": "dft", "known_error": "In our tests on 11 semiconductors with no atom heavier than tellurium, r²SCAN's split-off energies were typically 5% under the measured ones (in Carrier and Wei, arXiv:cond-mat/0403409), while its gaps are usually too narrow, and its spin splittings have had only one test against measurement (Sakano et al., arXiv:1205.3005)."}, "notes": ["The bands, and so the gap, were made self-consistent with spin–orbit coupling, with no atom moved.", "The crystal has an inversion, which with time reversal keeps every level twofold, so no band's spins are split.", "Coordinates of k are in the reciprocal axes of the conventional cell.", "The remaining notes are on the crystal's structure and ground state.", "Without spin–orbit coupling, a wide gap in r²SCAN+rVV10 of an oxide of Bi is typically within about 10% of the measured edge of absorption.", "With spin–orbit coupling a gap in r²SCAN+rVV10 is usually too narrow, so it needn't be nearer the real one than the gap without."], "structure": {"cell": {"a": 9.602, "b": 3.854, "c": 10.802, "beta": 108.16}, "sites": [["Bi", "4i", 0.2302, 0, 0.2091], ["Ti", "4i", 0.3769, 0, 0.5621], ["O", "4i", 0.164, 0, 0.4441], ["O", "4i", 0.3355, 0, 0.7208], ["O", "4i", 0.4181, 0, 0.3848], ["Cl", "4i", 0.1004, 0, 0.8907]], "relaxed_in": "r²SCAN+rVV10", "starting_structure": "a calculated one, made by putting other elements into a structure from the Materials Project or the Crystallography Open Database and relaxing it with the learned potential PET-OMat"}, "values": {"r²SCAN_gap_without_the_coupling_eV": 2.83, "r²SCAN_gap_with_the_coupling_eV": 2.67, "valence_top_at": "near k = (0.03, 0.55, 0.47)", "conduction_bottom_at": "near k = (0.67, 0, 0)", "valence_spin_splitting_meV": 0, "valence_spin_splitting_coefficient_α_eV_Å": 0, "conduction_spin_splitting_meV": 0, "conduction_spin_splitting_coefficient_α_eV_Å": 0}, "ground_state": {"method": "r²SCAN+rVV10", "program": "dft", "energy_above_hull_meV_per_atom": 38, "magnetic_order": "none"}, "notes_on_the_results": {"notes": ["Without the coupling, neither edge is a threefold level that lies clear of the other bands, so no split-off energy is given."]}, "run_times": {"this_property": ["r²SCAN single point, 2 runs (12 atoms): 8 s (48 k-points) and 18 s (200 k-points) on 4 vCPUs (Intel Xeon).", "r²SCAN single point with band energies (12 atoms, 48 k-points, bands at 103 k-points): 8 s on 16 vCPUs (Intel Xeon).", "r²SCAN single point with band energies, 2 runs (12 atoms, 48 k-points): 15 s (bands at 36 k-points) and 16 s (bands at 26 k-points) on 4 vCPUs (Intel Xeon).", "r²SCAN+SOC single point with band energies (12 atoms, 48 k-points, with a search for the band edges over many further k-points): 13 s on 16 vCPUs (Intel Xeon).", "Together these used 9.4 vCPU-minutes."]}}